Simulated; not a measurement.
{"formula": "KLiBeF4", "space_group": "P6_3", "property": "lattice thermal conductivity", "of": {"temperature_K": 300}, "method": {"name": "the phonons' Boltzmann equation with three-phonon, four-phonon and isotope scattering, and wave-like tunnelling between branches, on forces from r²SCAN", "program": "The DFT code, phono3py 4.13 and FourPhonon 1.3, with our own scripts for the force constants", "known_error": "In our tests near 300 K, some in PBEsol, crystals that were too anharmonic for this method or had imaginary modes came out at 0.3 to 4 times the measured value."}, "notes": ["The crystal is taken as perfectly ordered, and any mixing of its elements on one kind of site, as in a solid solution, would usually lower the conductivity, and greatly if their masses differ widely.", "An element's sites are numbered in the order in which the structure lists them.", "Wavevectors q are in the reciprocal axes of the conventional cell.", "The remaining notes are on the crystal's structure and ground state.", "The gap of a halide in r²SCAN is typically 25 to 35% too narrow, by our tests."], "caution": "Some of these results are doubtful; see the notes after them.", "structure": {"cell": {"a": 5.016, "c": 8.602}, "sites": [["K", "2a", 0, 0, 0], ["Li", "2b", "1/3", "2/3", 0.1949], ["Be", "2b", "1/3", "2/3", 0.8028], ["F", "2b", "1/3", "2/3", 0.9832], ["F", "6c", 0.0395, 0.6654, 0.7472]], "relaxed_in": "r²SCAN", "starting_structure": "a calculated one from the Materials Project"}, "values": {"conductivity_W_per_m_K": null}, "ground_state": {"method": "r²SCAN", "program": "dft", "energy_above_hull_meV_per_atom": 0, "magnetic_order": "none"}, "notes_on_the_results": {"notes": ["The conductivity isn't settled, since at 300 K the calculated widths of its phonons are on average 29.3% of their frequencies, counting none as over 100%, and we trust this perturbation theory only up to 8%. Without four-phonon scattering, whose calculated rates are unsure once they are so high, the mean width would be 16.3%. The fitted force constants give no imaginary phonon.", "The solution itself came to 0.70 W/(m K), as a mean over directions. That and the figures below may be far off, and count as no values. In our tests, crystals that were too anharmonic mostly came out at 0.4 to 0.9 times their measured conductivities, but CuI at 4 times. The force constants were fitted to the forces in 100 randomly displaced supercells, with Born charges found by perturbation theory with r²SCAN.", "By direction, the solution came to 0.64 W/(m K) in the plane of a and b, and 0.84 along c.", "The heat capacity is 2.37 MJ/(m³ K). In displacements as large as classical thermal motion's, the cubic forces are 20% of the harmonic ones. The strongest bonds set that figure, which says little of a loosely held atom. Over all the modes, most of which carry little heat, the phonons' widths are on average 29.3% of their frequencies, and would be 16.3% without four-phonon scattering. Four-phonon collisions make 39% of the scattering of those that carry the heat.", "Half of the heat is carried by phonons below 92 cm⁻¹, and nine tenths below 462, in a spectrum that reaches 904 and whose widest gap runs from 628 to 795. Half is carried by free paths of over 0.44 nm, in modes that hold 5.4% of the heat capacity. Half is carried by phonons that are faster than 1.7 km/s, and half by those that live longer than 0.36 ps. These medians follow whichever modes still carry the heat, so more scattering can raise them.", "By frequency, in steps of 50 cm⁻¹ from zero, the shares of the heat are 28, 25, 6, 7, 2, 4, 5, 13, 1 and 6%, with 5% above 500. By branch, counted from the lowest at each wavevector, the first 6 carry 9, 14, 3, 4, 14 and 3%, and the other 36 together 52%.", "These are the 8 modes with the largest shares of the heat on this mesh of 605 wavevectors, each with its number of equivalent wavevectors, its frequency, speed and lifetime, and their joint share: branch 5 at q = (0, 0, 1/5), ×2, 46 cm⁻¹, 5.8 km/s, 2.5 ps, 6.6%; branch 1 at q = (1/11, 0, 0), ×6, 18 cm⁻¹, 2.5 km/s, 5.1 ps, 6.1%; branch 5 at q = (1/11, 0, 1/5), ×12, 55 cm⁻¹, 4.5 km/s, 0.66 ps, 4.9%; branch 2 at q = (1/11, 0, 0), ×6, 20 cm⁻¹, 2.9 km/s, 2.4 ps, 3.8%; branch 2 at q = (0, 0, 1/5), ×2, 25 cm⁻¹, 3.1 km/s, 3.1 ps, 2.5%; branch 2 at q = (2/11, 0, 1/5), ×12, 43 cm⁻¹, 2.4 km/s, 1.1 ps, 1.8%; branch 4 at q = (1/11, 0, 2/5), ×12, 55 cm⁻¹, 3.1 km/s, 0.59 ps, 1.6%; branch 2 at q = (1/11, 0, 1/5), ×12, 30 cm⁻¹, 2.2 km/s, 0.79 ps, 1.4%. The modes nearest Γ also stand for the longer waves that the mesh misses, so their shares, and those of the lowest frequencies, depend on the mesh. The four-phonon rates are sampled at random, so the lifetime and share of a mode that is scattered mostly that way can be far off.", "It would be 29% higher without four-phonon scattering, the same with one isotope of each element, and the same by relaxation times. Tunnelling between modes gives 73% of it, or 0.51 W/(m K), which is left out of the shares of the heat above. Our own correction for the longest sound waves, which phono3py's mesh samples poorly, gives 3% of the conductivity. In grains of 100 nm, whose walls scatter every phonon, it is 0.70 W/(m K), or 100% as much. Of the heat in those grains, tunnelling aside, half is carried below 95 cm⁻¹ and nine tenths below 464, and the lowest three branches carry 25%. With the bulk crystal's tunnelling, the conductivity within such a grain is 0.63 W/(m K) along a, 0.63 along b and 0.83 along c. Tunnelling isn't calculated again for the mean values without four-phonon scattering, with one isotope of each element and in grains, but is held at 0.51 W/(m K).", "By the fitted force constants, the lowest optical mode at Γ is 56 cm⁻¹, with 90% of its kinetic energy on F (83% on F2); and the lowest mode of the waves that double the cell, at A, is 24 cm⁻¹, with 86% of its kinetic energy on F (70% on F2 and 16% on F1) and 11% on K. Under 40 cm⁻¹ the fit can be off by tens of cm⁻¹, and can hide a weak instability.", "At 300 K its phonons are strongly damped. Heat then also shifts their frequencies, which is left out, and can change the value by a third or more. The widths and the four-phonon share may be too high, and the conductivity too low, since the crystal has stiff bonds, with phonons up to 904 cm⁻¹, and where such bonds swing, as in a molecular ion, this method can overstate four-phonon scattering.", "A separate calculation of its harmonic spectrum, by frozen waves, found no imaginary mode at its own wavevectors."]}, "run_times": {"this_property": ["Drawing of randomly displaced supercells: 2 s on 4 vCPUs (Intel Xeon).", "r²SCAN single point, 72 runs: from 6 s (70 atoms, 4 k-points) to 15 s (70 atoms, 2×2×2 k-mesh) on 16 vCPUs, summing to 12 min.", "r²SCAN single point, 32 runs: from 11 s (42 atoms, 6 k-points) to 27 s (56 atoms, 6 k-points) on 4 vCPUs, summing to 9.4 min.", "r²SCAN DFPT permittivity and Born charges with their ground state (14 atoms, 75 k-points, further k-points of its own for the field's response): 8 s on 16 vCPUs (AMD EPYC).", "phono3py and FourPhonon, phonon Boltzmann transport with three-phonon scattering and randomly sampled four-phonon processes, after a fit of force constants to given forces (14 atoms, 605 three-phonon q-points): 3.6 min on 16 vCPUs (AMD EPYC).", "Together these used 4.9 vCPU-hours."]}}